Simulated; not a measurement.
{"formula": "Cu3PS4", "space_group": "Pmn2_1", "property": "second-order optical susceptibility", "method": {"name": "r²SCAN perturbation theory to third order, for the electrons at low frequency with the ions held", "program": "The DFT code, with our own scripts for the figures over directions", "known_error": "In our tests on CdTe, ZnGeP₂, GaAs and ZnO, whose gaps in r²SCAN are under 1.5 eV, the largest entries were 1.2, 1.2, 1.35 and 3.2 times those measured with infrared light (ZnO's by Zu et al., arXiv:2304.14532), and a smaller entry was far rougher."}, "notes": ["The response has local fields but no excitons, and keeps r²SCAN's own gap, which is about 1.4 eV on its k-mesh, though a mesh can miss the band edges.", "d is half of χ⁽²⁾, in Voigt's notation with x, y and z along a, b and c. Symmetry, and Kleinman's at low frequency, gives the entries that aren't listed, and all change sign in the inverted crystal.", "A powder's d is Kurtz and Perry's root mean square over orientations, which ignores phase matching. The largest d is a size, without its sign.", "Where copper's 3d shell is filled, it lies too high in r²SCAN, which tends to make the gap far too narrow, so the electrons' response may be several times too large.", "The remaining notes are on the crystal's structure and ground state.", "r²SCAN puts Cu's and Ag's filled d levels too high, so such a compound's gap is typically 0.6 to 1.1 eV too narrow, and can close."], "values": {"powder_d_pm_per_V": 12.6, "largest_d_with_pump_and_harmonic_polarised_alike_pm_per_V": 27.1, "light_polarised_for_that_d": "along c", "d_pm_per_V": {"d33": -27.1, "d32": 13.2, "d31": 1.56}, "refractive_indices_for_light_polarised": {"along a": 2.912, "along b": 2.919, "along c": 2.995}, "miller_ratio_pm_per_V": 0.028}, "structure": {"cell": {"a": 7.219, "b": 6.291, "c": 6.039}, "sites": [["Cu", "2a", 0, 0.1514, 0], ["Cu", "4b", 0.247, 0.3248, 0.4923], ["P", "2a", 0, 0.8256, 0.5026], ["S", "2a", 0, 0.1355, 0.6231], ["S", "2a", 0, 0.8213, 0.1581], ["S", "4b", 0.2372, 0.668, 0.6182]], "relaxed_in": "r²SCAN", "starting_structure": "a measured one from the Crystallography Open Database"}, "ground_state": {"method": "r²SCAN", "program": "dft", "energy_above_hull_meV_per_atom": 0, "magnetic_order": "none"}, "notes_on_the_results": {"notes": ["Miller's ratio is the powder's d over the cube of the mean linear susceptibility. The run bounds its own numerical error at 0.94 pm/V in an entry of d."]}, "run_times": {"this_property": ["r²SCAN DFPT Raman tensors and χ⁽²⁾ with their ground state (16 atoms, 4×4×4 k-mesh, 800-point k-mesh for the field's response in a reduced basis): 33 min on 16 vCPUs (AMD EPYC)."]}}